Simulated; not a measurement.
{"formula": "YCo3O6", "space_group": "C2/m", "property": "point defect", "of": {"defect": "F on O's site", "site": ["O", "8j", 0.2319, 0.3345, 0.6928]}, "method": {"name": "r²SCAN supercell at one k-point, searched from several starting structures in PBEsol, corrected for its size, and set against HSE06's band edges", "program": "VASP 6.6.1, with our DFT code for the band edges and the permittivity, and pydefect 0.10.1 for the correction"}, "notes": ["A charge more negative than −1 would be unusual for this defect, and isn't counted. Its last electrons may be trapped on the host's atoms beside it. Whether a charge more negative than −1 is stable isn't known, since that turns on an energy that this method can't give.", "The remaining notes are on the crystal's structure and ground state.", "The gap in r²SCAN is typically 20 to 30% too narrow, by our tests."], "caution": "Some of these results are doubtful; see the notes after them.", "values": {"host_band_gap_eV": 4.17, "stable_charges": [1, 0, -1], "further_charges_may_be_stable": true, "transition_levels": [{"charges": "+1/0", "above_valence_band_eV": 2.56, "below_conduction_band_eV": 1.61}, {"charges": "0/-1", "above_valence_band_eV": 3.04, "below_conduction_band_eV": 1.13}], "formation_energy_with_fermi_level_at_valence_band_top_eV": {"+1": 0.12, "0": 2.68, "-1": 5.71}, "formation_energy_with_fermi_level_in_mid_gap_eV": 2.2, "growth_for_these_energies": {"chemical_potentials_from_elements_at_0_K_eV": {"F": -3.27, "O": -0.78}, "in_equilibrium_with": ["the phases into which the crystal would decompose, in its place", "solid Co₂O₃ (structure by analogy)", "solid YCoO₃ from the Materials Project", "solid Co₃O₄ from the Materials Project", "solid YOF from the Materials Project"]}, "unpaired_electrons": {"+1": 0, "0": 1, "-1": 0}, "capture_of_a_carrier": {"charge_before": 0, "captures": "hole", "zero_phonon_line_eV": 2.56, "relaxation_energy_eV": 0.67, "mean_phonon_energy_meV": 46, "huang_rhys_factor": 14.6, "classical_barrier_to_nonradiative_capture_eV": 1.32, "emission_peak_if_radiative_eV": 1.89, "emission_width_at_300_K_eV": 0.49}}, "structure": {"cell": {"a": 4.881, "b": 8.448, "c": 5.452, "beta": 107.28}, "sites": [["Y", "2a", 0, 0, 0], ["Co", "2d", 0, 0.5, 0.5], ["Co", "4h", 0, 0.1682, 0.5], ["O", "4i", 0.2277, 0, 0.6907], ["O", "8j", 0.2319, 0.3345, 0.6928]], "relaxed_in": "r²SCAN", "starting_structure": "a guess, made by putting other elements into another crystal's structure, and relaxing or resizing it with learned potentials"}, "ground_state": {"method": "r²SCAN", "program": "our DFT code", "energy_above_hull_meV_per_atom": 5, "magnetic_order": "none"}, "notes_on_the_results": {"notes": ["Charges from +1 to −3 were calculated, in a supercell of 80 atoms whose images lie 9.8 Å apart. There, at one mean-value k-point, away from Γ, VASP relaxed 22 defect structures with PBEsol, and then, with r²SCAN, the best at each charge that the defect held. A relaxation stops, often at its first step in the second functional, once it is predicted to gain under 4 meV more in the first or 8 meV in the second, and that gain is counted. One that runs out of steps may have up to 50 meV left. The size correction (after Kumagai and Oba) uses a static permittivity of 11.2 to 11.6 by axis. Of two sites it is on the one that is lowest at a charge of +1, by 0.08 eV in PBEsol. Its other charges were started only there, and on another site its levels may differ.", "Aligned by the mean electrostatic potential, HSE06's valence-band top lies 1.58 eV below r²SCAN's, and its conduction-band bottom 0.77 eV above r²SCAN's, whose gap is 1.82 eV with the supercell's settings. Unless it is said below, a deep level stays put while those edges move, so its depth changes by that edge's shift.", "At a charge of +1, it has 3 Co at 2.05 Å and 1 Y at 2.33 Å, where O had 3 Co at 1.91 Å and 1 Y at 2.27 Å. At a charge of 0, with one unpaired electron and 73% of the atoms' spin on two Co, it has 3 Co at 2.05 to 2.28 Å and 1 Y at 2.26 Å, where O had 3 Co at 1.91 Å and 1 Y at 2.27 Å, and lies 0.5 Å off the site. At a charge of −1, it has 2 Y at 2.16 to 2.36 Å, 1 O at 2.39 Å and 1 Co at 2.57 Å, where O had 3 Co at 1.91 Å and 1 Y at 2.27 Å (of which 2 Co are now 3.01 to 3.04 Å away), and lies 1.4 Å off the site. At a charge of −2, with one unpaired electron and 85% of the atoms' spin on three Co, it has 2 Y at 2.18 to 2.43 Å, 1 Co at 2.44 Å and 1 O at 2.47 Å, where O had 3 Co at 1.91 Å and 1 Y at 2.27 Å (of which 2 Co are now 2.92 Å away), and lies 1.3 Å off the site.", "By these energies the crystal can't form from O₂ at 1000 K and 1 bar (−1.10 eV for O), so, of the growths that its competing phases allow, the one that needs the least of that gas is taken, whether or not it is the best. These energies put the crystal 5 meV per atom above its competing phases of other formulas, which is within the functional's error, so it is taken as level with them, which narrows the chemical potentials' range or fixes them.", "At a charge of 0 the defect can capture a hole from the valence-band top, which frees 2.56 eV. The atoms then move, by 1.8 amu^½ Å in mass-weighted distance, and give 0.67 eV to phonons, so the emission peaks at 1.89 eV. Of that relaxation, 0.15 eV is the correction for the cell's size, mostly for the ions' polarisation beyond it. The motion and its forces are only those within the cell. By the forces that set off that motion, the phonons' mean energy is 46 meV, and so the Huang–Rhys factor is 15. That makes the band 0.42 eV wide at half its height in the cold, and 0.49 eV at 300 K. The two states' parabolas cross 1.3 eV up, which is the classical barrier to capture without light. Any error in HSE06's gap passes into these energies. Stiff modes rule the phonons' mean energy, so the Huang–Rhys factor is a lower bound. In our tests in GaN, this method's emission peaks were 0.15 to 0.9 eV too low.", "The spin isn't settled, since with three unpaired electrons the charge of −2 lies only about 0.10 eV higher than with one.", "These numbers aren't settled, and are only for information. With the Fermi level at the valence-band top, the formation energy came out at 8.87 eV at a charge of −2 and 13.15 eV at −3. Counted from the valence-band top, the runs put the level (−1/−2) at 3.15 eV.", "Each charge's spin was chosen at a k-point that splits degenerate levels, and in PBEsol unless another came close there, so a higher one may be the true one. Only the nearest neighbours are listed, so longer bonds may be left out. The host's Co may turn high-spin beside a defect, which wasn't sought, so lower states may have been missed. HSE06 may make the gap of a non-magnetic compound of Co far too wide, as it does pyrite's by over 1 eV, so levels may lie nearer one edge or both than is given. The edges' error also passes into the formation energies of charged states, and of those with a shallow or localised carrier."], "on_the_method": {"known_error": "Twenty donors' levels were 0.15 eV from measured ones on average, but the seven deeper than 0.1 eV were 0.4 off and the worst 1.4; formation energies were 0.5 eV off for Schottky and Frenkel pairs, nearly all in halides, and a like calculation of neutral oxygen vacancies was 0.8 eV off."}}, "run_times": {"this_property": ["Our DFT code, r²SCAN single point (10 atoms, 100 k-points): 6 s on 4 vCPUs (Intel Xeon).", "Our DFT code, HSE06 single point with band energies (10 atoms, 100 k-points, bands at 9 k-points): 79 s on 16 vCPUs (Intel Xeon).", "Our DFT code, r²SCAN single point with band energies (10 atoms, 180 k-points, bands at 4 k-points): 9 s on 4 vCPUs (Intel Xeon).", "Our DFT code, r²SCAN DFPT Γ-point phonons, permittivity and Born charges with their ground state (10 atoms, 180 k-points, further k-points of its own for the field's response): 33 s on 16 vCPUs (Intel Xeon).", "pydefect, finite-size charge corrections, 26 runs: 1 to 3 s each on 4 vCPUs (AMD EPYC), summing to 59 s.", "Its runs, timed or not, include those on the perfect crystal, and any on an element, but not those behind its hull of competing phases."]}}